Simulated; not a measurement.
{"formula": "Ni7SnAs2", "space_group": "I4/mmm", "property": "magnetic moments under pressure", "method": {"name": "r²SCAN, from cells of slightly less and more volume with the shape and atoms relaxed, at 0 K", "program": "dft", "known_error": "In our tests of r²SCAN on three strongly magnetic metals, the net moment's fall with pressure was within 12% of the measured one in two of them, but three times too small in YFe₂, and in 29 crystals whose d ln m/d ln V was 1 or more, another meta-GGA found no magnetic order in half, and typically differed by a factor of two in the rest."}, "notes": ["The values leave out spin–orbit coupling."], "caution": "Some of these results are doubtful; see the notes after them.", "values": {"log_moment_slope_with_log_volume": 4.24, "hydrostatic_bulk_modulus_GPa": 173}, "structure": {"cell": {"a": 3.764, "c": 18.278}, "sites": [["Ni", "2a", 0, 0, 0], ["Ni", "4d", 0, 0.5, 0.25], ["Ni", "8g", 0, 0.5, 0.0992], ["Sn", "2b", 0, 0, 0.5], ["As", "4e", 0, 0, 0.1729]], "relaxed_in": "r²SCAN", "starting_structure": "a calculated one from the Alexandria database"}, "ground_state": {"method": "r²SCAN", "program": "dft", "energy_above_hull_meV_per_atom": 14, "magnetic_order": "antiferromagnetic", "kind_of_order_is_decided_in_this_method": false}, "notes_on_the_results": {"notes": ["With 2% less and more volume (steps of 0.02 in ln V), and the shape and atoms relaxed, in the same magnetic order, the pressure changes by +3.63 and −3.30 GPa, which is a bulk modulus of 173 GPa. Each 1% of volume changes a by 0.34% and c by 0.32%.", "The integral of the spin density's size, which is 0.10 μB per atom, changes by −8.63% when squeezed and by +8.32% when stretched, so d ln m/d ln V is 4.24.", "Its elastic constants didn't settle whether the structure is mechanically stable, and these results are for it with its symmetry kept.", "The remaining notes are on the crystal's structure and ground state.", "The magnetic order is undecided, since the lowest states are too close to rank with confidence. DFT often gives a metal weak moments that the real one lacks, so this one's may not be real."]}, "run_times": {"this_property": ["r²SCAN relaxation in a fixed cell, 5 runs (20 atoms, 507 k-points, spin-polarised): from 52 s (1 step) to 2.0 min (4 steps) on 16 vCPUs, summing to 7.0 min."]}}